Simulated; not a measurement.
{"formula": "Rb3Ac2BiS6", "space_group": "C2/m", "property": "point defect", "of": {"defect": "Zr on Ac's site"}, "method": {"name": "HSE06 supercell at one k-point, with the atoms held where r²SCAN+rVV10 left them after a search in PBEsol, and corrected for its size", "program": "VASP 6.6.1, with our DFT code for the band gap and the permittivities, and pydefect 0.10.1 for the correction", "known_error": "Twenty donors' levels were 0.13 eV from measured ones on average, but the eight deeper than 0.1 eV were 0.3 off and the worst 1.2."}, "notes": ["Charges from +1 to −3 were calculated, in a supercell of 48 atoms whose images lie 11.8 Å apart. There, at one mean-value k-point, away from Γ, VASP relaxed 23 defect structures with PBEsol, and then, with r²SCAN+rVV10, the best at each charge that the defect held. A relaxation stops, often at its first step in the second functional, once it is predicted to gain under 4 meV more in the first or 8 meV in the second, and that gain is counted. One that runs out of steps may have up to 50 meV left. The size correction (after Kumagai and Oba) uses a static permittivity of 9 to 22 by axis.", "Only the nearest neighbours are listed, so longer bonds may be left out.", "The remaining notes are on the crystal's structure and ground state.", "Without spin–orbit coupling, the gap in r²SCAN+rVV10 of a compound of Pb, Bi or Po can be far wider than the real one, as it is in PbTe and Bi₂Te₃.", "With spin–orbit coupling a gap in r²SCAN+rVV10 is usually too narrow, so it needn't be nearer the real one than the gap without."], "caution": "Some of these results are doubtful; see the notes after them.", "structure": {"cell": {"a": 7.508, "b": 13.004, "c": 8.04, "beta": 108.14}, "sites": [["Rb", "2a", 0, 0, 0], ["Rb", "4g", 0, 0.3337, 0], ["Bi", "2d", 0, 0.5, 0.5], ["Ac", "4h", 0, 0.1667, 0.5], ["S", "4i", 0.2467, 0, 0.7055], ["S", "8j", 0.2295, 0.3391, 0.7059]], "relaxed_in": "r²SCAN+rVV10", "starting_structure": "a calculated one from the Alexandria database"}, "values": {"host_band_gap_eV": 3.76, "stable_charges": [1, 0, -1, -2, -3], "transition_levels": [{"charges": "+1/0", "above_valence_band_eV": 2.95, "below_conduction_band_eV": 0.8}, {"charges": "0/-1", "above_valence_band_eV": 3.01, "below_conduction_band_eV": 0.75}, {"charges": "-1/-2", "above_valence_band_eV": 3.05, "below_conduction_band_eV": 0.71}, {"charges": "-2/-3", "above_valence_band_eV": 3.19, "below_conduction_band_eV": 0.57}]}, "ground_state": {"method": "r²SCAN+rVV10", "program": "our DFT code", "energy_above_hull_meV_per_atom": 3, "magnetic_order": "none"}, "notes_on_the_results": {"notes": ["VASP then ran HSE06 on five of the defect's structures and on the perfect cell, with the atoms held. Those are the states that were stable in r²SCAN or might become so, with any other spin that lay lowest in PBEsol but that neither of the two could hold, and the hybrid hasn't tested any other charge. The valence-band top is the perfect cell's highest level, moved by r²SCAN's step from its k-point to the true top, and the gap of 3.8 eV is HSE06's by our DFT code. These values leave out spin–orbit coupling, which narrows the ground state's gap by 0.53 eV.", "As the Fermi level rises through the gap, the defect's charge goes from +1 to 0, then −1, then −2, then −3. (+1/0) lies 2.95 eV above the valence-band top and 0.80 eV below the conduction-band bottom. (0/−1) lies 3.01 eV above the valence-band top and 0.75 eV below the conduction-band bottom. (−1/−2) lies 3.05 eV above the valence-band top and 0.71 eV below the conduction-band bottom. (−2/−3) lies 3.19 eV above the valence-band top and 0.57 eV below the conduction-band bottom.", "Counting from the valence-band top, the study from r²SCAN+rVV10's energies, in the same gap, has (+1/0) at 2.95 eV; (0/−2) at 2.99 eV; (−2/−3) at 3.20 eV.", "At a charge of +1, it has 6 S at 2.65 Å, where Ac had 6 S at 2.99 Å. At a charge of 0, with one unpaired electron and 84% of the atoms' spin on one Zr, it has 6 S at 2.67 to 2.77 Å, where Ac had 6 S at 2.99 Å. At a charge of −1, it has 6 S at 2.42 to 2.76 Å, where Ac had 6 S at 2.99 Å, and 2 S atoms have moved 0.7 to 0.9 Å off their sites. At a charge of −2, with one unpaired electron and 61% of the atoms' spin on one Bi, it has 6 S at 2.45 to 2.78 Å, where Ac had 6 S at 2.99 Å, and one Bi atom has moved 1.1 Å off its site. At a charge of −3, it has 6 S at 2.45 to 2.79 Å, where Ac had 6 S at 2.99 Å, and one Bi atom has moved 1.2 Å away from the defect's site.", "At a charge of −3 at least one starting structure didn't settle, or rearranged the whole cell, and is left out. Where Zr has a partly filled d or f shell, its levels are less sure, since its structures and spins come from semilocal functionals, and a hybrid too can misplace such a shell.", "The charges 0, −1 and −2 are stable by 0.07 eV at most, which is within this method's error, so they may not all be stable. In such a compound of Bi, HSE06's gap may be too wide as well as too narrow, and the levels' depths err with it."]}, "run_times": {"this_property": ["Our DFT code, r²SCAN single point, 2 runs (12 atoms): 9 s (3×3×3 k-mesh) and 23 s (5×5×5 k-mesh) on 4 vCPUs (AMD EPYC).", "Our DFT code, r²SCAN single point with band energies, 3 runs (12 atoms, 3×3×3 k-mesh): from 13 s (bands at 75 k-points) to 14 s (bands at 78 k-points) on 16 vCPUs (AMD EPYC), summing to 40 s.", "Our DFT code, r²SCAN single point with band energies (12 atoms, 63 k-points, bands at 4 k-points): 28 s on 4 vCPUs (AMD EPYC).", "Our DFT code, HSE06 single point with band energies (12 atoms, 18 k-points, bands at 6 k-points): 3.9 min on 16 vCPUs (AMD EPYC).", "Our DFT code, r²SCAN DFPT Γ-point phonons, permittivity and Born charges with their ground state (12 atoms, 3×3×3 k-mesh, 4×4×4 k-mesh for the field's response in a reduced basis, 384-point k-mesh for the sum of the electric susceptibility): 3.8 min on 16 vCPUs (AMD EPYC).", "pydefect, finite-size charge corrections, 30 runs: 1 to 2 s each on 4 vCPUs, summing to 59 s.", "Its runs, timed or not, include those on the perfect crystal, and the semilocal search for the defect's structures."]}}